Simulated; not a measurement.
{"material": "amorphous SiO₂/largely crystalline HfO₂ with an oxide layer of Te, at 10.9×10¹⁴ cations/cm²", "family": "thinner and thicker dipole layers between amorphous silica and largely crystalline hafnia", "design": {"dopant": "Te", "codopant": null, "share": 50, "cations": 12}, "added_cations_1e14_per_cm2": {"Te": 10.88}, "method": "Learned potentials made this structure. NEP89 quenched the two films, and PET-MAD relaxed them, and then, with every mass set to 25 u, melted the middle of the stack at 5000 K, held it at 3200 K for 4.5 ps, cooled it to 1400 K in 9 ps and then to 100 K, and relaxed it. r²SCAN at 500 eV (PAW, Γ point, dipole correction) then relaxed it for up to 12 steps, towards 0.12 eV/Å. Atoms tagged 0 stayed where the potentials put them, and those tagged 2 moved as one body. The undoped stacks' and crystalline oxides' values were calculated beforehand in the DFT code, with the same PAW files. A threshold shift is the vacuum step of a blank, which is the same stack with a layer of HfO₂, less this stack's. The blank's layer has as many cations as this one. What HSE06 adds to the blank is taken from a blank with eight. No cell was tested for whether bonds still join the silica to the hafnia.", "check_against_measurements": "At this dose the method failed its check. With La, Al and Y, mean shifts from the blank were 0.37 V off, where predicting no shift gives 0.29, though the three came out in the measured order. From the stack with no layer, which wasn't the check's zero, they were 0.20 V off. The measured values were interpolated or scaled from other doses, and the other elements and quantities are unchecked at this one. No measured shift was compared for Te.", "limits": "There is no silicon channel, gate metal or fixed charge, and the layer was put at the interface by hand. The potentials have no explicit long-range electrostatics. PET-MAD's energies favour large dipoles more than r²SCAN's do, so it probably exaggerates differences between layers. The slab's free faces can set its gap. The melt's height is fixed by an assumed volume for each oxide, which the added thickness mostly repeats.", "note": "This is one small glass. Its step scatters from glass to glass by 0.6 to 1.2 V, depending on the layer, so only the mean of many is a prediction. A state's shares are as the DFT code divides it among the atoms, and another division would give other shares.", "zero_of_the_shifts": "The blank only adds HfO₂ to HfO₂, which should shift nothing, yet its vacuum step lies 0.41 ± 0.05 V from that of the stack with no layer, for an unknown cause. So the zero of these shifts is unsure by about that much, and those from the blank were mostly more negative than the measured ones.", "threshold_shift_of_all_cells_V": {"mean": -0.941, "standard_error": 0.08, "cells": 128, "mean_from_the_stack_with_no_layer": -0.531}, "r2SCAN": {"vacuum_step_hafnia_less_silica_eV": -1.831, "slab_gap_eV": 3.098, "highest_filled_state_shares": {"O": 0.75, "Si": 0.01, "Hf": 0.0, "Te": 0.24}, "lowest_empty_state_shares": {"O": 0.44, "Si": 0.0, "Hf": 0.2, "Te": 0.36}, "threshold_shift_V": 0.474, "largest_force_left_eV_per_angstrom": 0.874, "dopants": {"Te": {"effective_coordination_number": 3.15, "oxygen_bond_angstrom": 1.927, "share_of_its_oxygens_on_Si": 0.16, "share_of_its_oxygens_on_Hf": 0.42}}, "Si_O_Si_bridges": 44, "oxygens_on_one_Si": 8, "O_O_bonds": 0}, "structure_from_the_learned_potentials": {"cell_angstrom": [10.5, 10.5, 32.0], "elements": "O Si O Si O O O Si Si Si Si O O O O O O O Si O O O O O O O O Si Si O O O Si Si Si Si O O O O O Si O Si Si O O Si O O O Si Si Si O O Si O O O O O O O O O O Si Si O O Si O O O O Hf O Hf O Hf O O O O O O O Hf O O O O Hf O Hf Hf Hf Hf Hf O O O O O O O O Hf Hf O O O O O O O O Hf Hf O O Hf O Hf O O Hf O Hf O Hf O O Hf O Hf O Hf Hf O Hf O O Te O O O O O O O O Te O Te O O Te Te O O O O O Te O Te Te Te O Te Te O O O O Te O O", "tags": "111000110111011110001100110111010010110011110001111000000001000001000001122112111111121221121221221122221211112111222112122222222112112122121122111111111111111111111111111111111111", "positions_angstrom": [[10.214, 1.069, 17.305], [1.79, 3.145, 10.983], [6.674, 2.234, 10.156], [8.991, 2.382, 6.465], [5.299, 9.043, 7.364], [9.316, 6.219, 5.379], [0.283, 2.654, 11.269], [9.59, 1.527, 11.353], [4.609, 7.704, 7.947], [2.215, 5.553, 12.454], [6.743, 2.398, 11.777], [1.844, 9.991, 10.282], [9.418, 9.768, 7.727], [3.111, 7.795, 18.733], [7.112, 5.177, 9.72], [3.123, 6.65, 11.694], [4.407, 4.94, 9.786], [3.86, 3.095, 8.252], [1.38, 1.75, 6.824], [6.755, 5.609, 5.372], [2.595, 3.957, 12.181], [4.457, 7.74, 9.568], [10.026, 8.776, 5.378], [5.055, 3.831, 6.113], [6.086, 3.93, 11.83], [9.011, 1.144, 9.88], [8.08, 2.36, 7.819], [4.47, 7.456, 11.182], [9.794, 9.989, 17.152], [7.585, 9.697, 11.871], [10.437, 7.407, 7.577], [8.342, 2.196, 12.174], [5.292, 5.45, 6.045], [2.692, 6.386, 6.396], [2.567, 0.736, 9.516], [8.342, 5.941, 9.005], [5.671, 6.413, 11.501], [9.63, 5.976, 10.066], [0.071, 2.704, 6.738], [8.96, 0.892, 5.761], [1.862, 4.163, 9.722], [0.521, 9.451, 11.069], [0.688, 5.507, 12.011], [10.124, 6.622, 11.52], [9.948, 10.167, 6.228], [8.339, 5.241, 7.564], [8.464, 3.611, 5.546], [7.624, 1.466, 9.094], [10.361, 0.182, 11.913], [4.777, 8.78, 12.049], [4.253, 5.68, 15.922], [4.161, 2.634, 6.73], [5.199, 0.071, 7.879], [8.218, 5.172, 5.945], [0.951, 0.298, 6.226], [2.693, 2.35, 6.059], [10.4, 7.28, 5.946], [2.547, 5.174, 7.489], [3.906, 0.121, 8.858], [9.991, 8.989, 9.954], [8.208, 7.57, 8.846], [5.4, 6.366, 7.412], [3.919, 6.022, 5.362], [6.625, 0.3, 8.587], [1.715, 1.569, 8.388], [2.758, 1.859, 10.689], [4.995, 1.237, 6.753], [9.597, 8.398, 8.576], [3.162, 4.442, 8.817], [3.12, 7.67, 7.29], [1.366, 6.71, 5.544], [5.816, 5.046, 10.651], [7.075, 9.328, 20.29], [1.837, 9.77, 26.634], [1.838, 6.272, 26.638], [7.0, 6.689, 20.345], [5.291, 4.581, 22.089], [1.835, 2.77, 26.634], [7.808, 0.74, 19.593], [0.194, 6.21, 23.012], [5.308, 0.981, 22.267], [7.24, 4.442, 21.944], [6.096, 1.223, 18.658], [5.476, 6.466, 22.958], [9.587, 0.781, 20.687], [4.242, 4.523, 24.625], [4.266, 0.282, 14.741], [9.491, 4.528, 24.623], [2.988, 8.021, 26.21], [9.312, 9.591, 15.699], [9.761, 8.098, 20.33], [9.495, 8.02, 24.625], [9.307, 3.699, 16.624], [2.984, 1.021, 26.207], [6.763, 1.023, 24.821], [3.546, 7.462, 22.464], [0.402, 9.77, 25.105], [5.652, 6.272, 25.109], [6.707, 8.103, 21.944], [9.949, 7.988, 22.355], [9.488, 1.027, 24.622], [1.517, 4.523, 24.82], [9.528, 9.774, 26.573], [9.526, 2.775, 26.574], [6.861, 4.308, 17.812], [9.53, 6.272, 26.58], [9.538, 2.82, 22.556], [0.789, 3.111, 18.678], [7.917, 7.901, 19.031], [9.073, 4.916, 22.579], [6.767, 4.524, 24.819], [5.481, 4.123, 20.206], [6.186, 7.855, 17.94], [5.293, 2.801, 23.015], [4.238, 1.022, 24.624], [7.089, 6.272, 26.637], [4.279, 9.773, 26.582], [3.435, 5.657, 21.523], [7.494, 4.632, 19.752], [8.234, 1.023, 26.206], [4.658, 8.27, 21.22], [4.279, 6.27, 26.578], [8.238, 8.021, 26.208], [1.522, 8.022, 24.818], [2.984, 4.52, 26.208], [7.086, 2.774, 26.635], [6.769, 8.021, 24.82], [5.648, 2.773, 25.108], [7.088, 9.771, 26.635], [8.959, 0.77, 22.565], [0.284, 9.934, 22.904], [5.65, 9.771, 25.109], [2.244, 8.648, 14.504], [1.156, 6.253, 19.592], [0.399, 2.773, 25.105], [5.816, 1.506, 12.734], [8.236, 4.523, 26.208], [1.513, 1.022, 24.818], [10.321, 2.808, 20.535], [0.401, 6.273, 25.109], [8.266, 6.826, 22.54], [1.185, 8.279, 19.475], [4.244, 8.028, 24.627], [4.276, 2.772, 26.577], [5.048, 4.783, 14.354], [9.669, 6.73, 15.396], [1.974, 1.265, 14.473], [2.36, 5.666, 14.066], [1.68, 4.779, 16.674], [3.432, 0.784, 17.914], [7.147, 1.184, 21.62], [1.656, 10.168, 20.092], [9.458, 4.703, 20.643], [6.339, 9.52, 13.155], [5.643, 9.693, 23.035], [8.023, 5.2, 16.612], [7.329, 8.107, 14.272], [1.501, 3.951, 21.074], [2.624, 10.033, 15.642], [1.977, 0.02, 21.888], [8.94, 6.796, 12.569], [4.206, 1.227, 20.648], [8.389, 2.711, 19.554], [8.598, 6.068, 18.329], [0.416, 8.973, 17.779], [4.62, 8.91, 18.306], [6.666, 4.293, 15.035], [9.277, 8.088, 14.187], [3.624, 1.661, 13.555], [4.405, 2.025, 18.846], [1.277, 1.71, 21.83], [0.515, 2.828, 16.846], [2.376, 6.307, 15.872], [8.519, 9.852, 18.226], [1.745, 8.114, 21.732], [4.119, 3.121, 14.765], [0.638, 7.98, 11.754], [2.456, 4.983, 19.896], [4.12, 8.839, 16.471], [8.313, 9.36, 22.604]]}, "structure_after_r2SCAN": {"cell_angstrom": [10.5, 10.5, 32.0], "elements": "O Si O Si O O O Si Si Si Si O O O O O O O Si O O O O O O O O Si Si O O O Si Si Si Si O O O O O Si O Si Si O O Si O O O Si Si Si O O Si O O O O O O O O O O Si Si O O Si O O O O Hf O Hf O Hf O O O O O O O Hf O O O O Hf O Hf Hf Hf Hf Hf O O O O O O O O Hf Hf O O O O O O O O Hf Hf O O Hf O Hf O O Hf O Hf O Hf O O Hf O Hf O Hf Hf O Hf O O Te O O O O O O O O Te O Te O O Te Te O O O O O Te O Te Te Te O Te Te O O O O Te O O", "tags": "111000110111011110001100110111010010110011110001111000000001000001000001122112111111121221121221221122221211112111222112122222222112112122121122111111111111111111111111111111111111", "positions_angstrom": [[10.112, 1.21, 16.653], [1.79, 3.168, 10.974], [6.701, 2.235, 10.143], [8.991, 2.382, 6.465], [5.299, 9.043, 7.364], [9.316, 6.219, 5.379], [0.29, 2.669, 11.249], [9.609, 1.539, 11.33], [4.609, 7.704, 7.947], [2.175, 5.603, 12.436], [6.774, 2.386, 11.76], [1.854, 10.013, 10.268], [9.418, 9.768, 7.727], [3.196, 8.29, 18.837], [7.114, 5.179, 9.731], [3.118, 6.674, 11.684], [4.403, 4.924, 9.804], [3.86, 3.095, 8.252], [1.38, 1.75, 6.824], [6.755, 5.609, 5.372], [2.562, 4.007, 12.177], [4.464, 7.742, 9.567], [10.026, 8.776, 5.378], [5.055, 3.831, 6.113], [6.082, 3.889, 11.84], [9.024, 1.132, 9.866], [8.08, 2.36, 7.819], [4.489, 7.449, 11.179], [9.752, 10.181, 17.042], [7.611, 9.672, 11.938], [10.437, 7.407, 7.577], [8.373, 2.209, 12.159], [5.292, 5.45, 6.045], [2.692, 6.386, 6.396], [2.579, 0.759, 9.516], [8.342, 5.941, 9.005], [5.668, 6.391, 11.506], [9.631, 5.994, 10.064], [0.071, 2.704, 6.738], [8.96, 0.892, 5.761], [1.851, 4.173, 9.707], [0.545, 9.47, 11.057], [0.649, 5.541, 12.005], [10.127, 6.68, 11.496], [9.948, 10.167, 6.228], [8.339, 5.241, 7.564], [8.464, 3.611, 5.546], [7.634, 1.458, 9.084], [10.367, 0.193, 11.894], [4.819, 8.772, 12.051], [3.759, 5.757, 16.194], [4.161, 2.634, 6.73], [5.199, 0.071, 7.879], [8.218, 5.172, 5.945], [0.951, 0.298, 6.226], [2.693, 2.35, 6.059], [10.4, 7.28, 5.946], [2.547, 5.174, 7.489], [3.906, 0.121, 8.858], [10.014, 8.962, 9.958], [8.208, 7.57, 8.846], [5.4, 6.366, 7.412], [3.919, 6.022, 5.362], [6.625, 0.3, 8.587], [1.715, 1.569, 8.388], [2.771, 1.885, 10.692], [4.995, 1.237, 6.753], [9.597, 8.398, 8.576], [3.162, 4.442, 8.817], [3.12, 7.67, 7.29], [1.366, 6.71, 5.544], [5.817, 5.015, 10.671], [7.15, 9.78, 20.29], [1.894, 10.266, 26.658], [1.895, 6.768, 26.663], [7.039, 7.168, 20.404], [5.375, 5.061, 22.145], [1.892, 3.265, 26.659], [7.865, 1.166, 19.594], [0.283, 6.693, 23.037], [5.385, 1.456, 22.274], [7.331, 4.94, 21.97], [6.144, 1.704, 18.73], [5.535, 6.953, 22.993], [9.653, 1.267, 20.673], [4.299, 5.018, 24.649], [4.292, 0.476, 14.67], [9.548, 5.023, 24.648], [3.044, 8.516, 26.234], [9.186, 9.33, 15.825], [9.831, 8.535, 20.341], [9.552, 8.516, 24.65], [8.909, 3.812, 16.542], [3.041, 1.516, 26.232], [6.819, 1.518, 24.846], [3.6, 7.926, 22.496], [0.458, 10.266, 25.129], [5.709, 6.767, 25.134], [6.794, 8.593, 21.974], [10.023, 8.478, 22.361], [9.545, 1.522, 24.646], [1.574, 5.018, 24.844], [9.585, 10.27, 26.597], [9.583, 3.27, 26.599], [6.708, 4.734, 17.931], [9.586, 6.768, 26.605], [9.639, 3.305, 22.59], [0.437, 3.094, 18.426], [7.939, 8.276, 19.022], [9.186, 5.386, 22.584], [6.823, 5.019, 24.843], [5.512, 4.598, 20.277], [6.208, 8.219, 17.93], [5.38, 3.27, 23.04], [4.295, 1.517, 24.649], [7.146, 6.767, 26.662], [4.336, 10.268, 26.607], [3.493, 6.111, 21.527], [7.55, 5.059, 19.798], [8.29, 1.518, 26.231], [4.707, 8.779, 21.295], [4.336, 6.765, 26.602], [8.295, 8.517, 26.233], [1.578, 8.517, 24.843], [3.041, 5.015, 26.233], [7.142, 3.27, 26.66], [6.826, 8.516, 24.845], [5.705, 3.269, 25.133], [7.144, 10.266, 26.66], [9.045, 1.289, 22.554], [0.367, 10.448, 22.909], [5.706, 10.266, 25.134], [2.127, 8.948, 14.473], [1.315, 6.718, 19.673], [0.456, 3.268, 25.13], [5.907, 1.393, 12.686], [8.293, 5.018, 26.232], [1.57, 1.517, 24.842], [10.464, 3.286, 20.433], [0.458, 6.768, 25.133], [8.356, 7.308, 22.549], [1.247, 8.75, 19.502], [4.301, 8.523, 24.652], [4.332, 3.267, 26.601], [4.724, 5.122, 14.728], [10.164, 6.885, 15.001], [2.034, 1.44, 14.207], [2.293, 5.762, 14.046], [1.017, 5.165, 16.648], [3.562, 1.151, 17.872], [7.218, 1.647, 21.629], [1.692, 10.669, 20.109], [9.636, 5.147, 20.67], [6.334, 9.522, 13.184], [5.737, 10.198, 23.068], [7.825, 5.454, 16.626], [7.434, 8.114, 14.295], [1.905, 4.182, 20.387], [2.622, 10.332, 15.56], [2.038, 0.568, 21.882], [8.941, 6.955, 12.525], [4.242, 1.62, 20.672], [8.415, 3.183, 19.623], [8.552, 6.414, 18.384], [0.485, 9.364, 17.775], [4.671, 9.333, 18.224], [6.433, 4.668, 15.332], [9.318, 8.325, 14.025], [3.748, 1.928, 13.542], [4.412, 2.42, 18.875], [1.322, 2.258, 21.86], [0.212, 3.108, 16.597], [1.672, 6.634, 15.706], [8.558, 10.258, 18.205], [1.82, 8.617, 21.749], [4.131, 3.275, 14.91], [0.684, 8.009, 11.756], [2.791, 5.629, 19.723], [4.082, 9.134, 16.44], [8.407, 9.856, 22.604]]}, "run_times": ["melt and quench of 2 cells with the learned potential PET-MAD, 64 runs (180 atoms): 2,871 to 10,060 s each on 4 vCPUs (AMD EPYC, Intel Xeon).", "r²SCAN relaxation, 128 runs (180 atoms): 181 to 1,734 s each on 16 vCPUs (AMD EPYC, Intel Xeon).", "HSE06 single point, 4 runs (180 atoms): 1,315 to 2,470 s each on 16 vCPUs (Intel Xeon)."]}